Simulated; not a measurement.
{"formula": "Cr2TiO4", "space_group": "I4_1/amd", "property": "altermagnetism and spin splitting", "method": {"name": "r²SCAN+U (U = 1 eV on Cr and 1.4 eV on Ti)", "program": "dft", "known_error": "Its classing of a given order agreed with a second analysis for all 137 antiferromagnets in our tests, so it is as sure as the calculated order and structure."}, "notes": ["These values belong to the calculated collinear order, which may well not be the real one, and another order would have others.", "The remaining notes are on the crystal's structure and ground state.", "In our tests on oxides, the gap in r²SCAN with a U missed measured ones by 0.5 eV on average, and was about as often too wide as too narrow.", "r²SCAN+U can choose the wrong magnetic order, or give one to a crystal that really has none."], "caution": "The crystal's structure or ground state is in some doubt; see the notes after the results.", "values": {"is_altermagnet": false, "largest_spin_moment_within_a_sphere_μB": 2.98, "best_other_order_less_best_altermagnet_meV_per_magnetic_atom": -0.8}, "structure": {"origin_choice": 2, "cell": {"a": 5.754, "c": 10.396}, "sites": [["Cr", "8c", 0, 0, 0], ["Ti", "4b", 0, 0.25, 0.375], ["O", "16h", 0, 0.0107, 0.7263]], "relaxed_in": "r²SCAN+U (U = 1 eV on Cr and 1.4 eV on Ti)", "starting_structure": "a calculated one from the Open Quantum Materials Database"}, "ground_state": {"method": "r²SCAN+U", "program": "dft", "energy_above_hull_meV_per_atom": 113, "magnetic_order": "antiferromagnetic"}, "notes_on_the_results": {"notes": ["In the calculated order, spins are opposed in all of the Cr–Cr pairs at 2.88 Å and in half at 3.30 Å. The real crystal's pattern can be another.", "It isn't an altermagnet, since a translation takes one spin's atoms to the other's, which makes the two spins' bands the same at every k-point. Of the orders that were searched, the best altermagnet lies 0.8 meV per Cr higher. That compares the best order of each sort on the structure and k-points of the search's rougher runs, and so leaves out what each gains by relaxing.", "The remaining notes are on the crystal's structure and ground state.", "The lowest calculated mixture of competing phases rests on the fitted energy of Cr, with which that metal's compounds are usually off by 0.1 eV for each of its atoms, and seldom by over 0.3. Alloys and other metal-rich compounds of Cr are left out in r²SCAN+U, and one of them might lower the mixture.", "In its magnetic order, a distortion shifts atoms by up to 0.02 Å, which is averaged out in the structure that is given."]}}